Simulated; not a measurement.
{"formula": "FeAs", "space_group": "Pnma", "property": "magnetic moments under pressure", "method": {"name": "r²SCAN, from cells of slightly less and more volume with the shape and atoms relaxed, at 0 K", "program": "dft", "known_error": "In our tests of r²SCAN on three strongly magnetic metals, the net moment's fall with pressure was within 12% of the measured one in two of them, but three times too small in YFe₂, and in 29 crystals whose d ln m/d ln V was 1 or more, another meta-GGA found no magnetic order in half, and typically differed by a factor of two in the rest."}, "notes": ["The remaining notes are on the crystal's structure and ground state.", "r²SCAN can give a metal moments that are too large, or that the real one lacks, and can choose the wrong order."], "values": {"log_moment_slope_with_log_volume": 2.16, "hydrostatic_bulk_modulus_GPa": 92.8}, "measured": ["The measured bulk modulus is 113.5 GPa, at room temperature, by x-ray diffraction under pressure, on a powder (Jeffries et al., arXiv:1012.1391, 2010).", "A bulk modulus that is fitted to volumes under pressure depends on how fast the fit lets it rise with pressure, and can be off by several per cent. At room temperature it also tends to lie below its value at 0 K.", "Measured: bulk modulus 113.5 GPa (orthorhombic MnP-type, powder, 300 K, x-ray diffraction in diamond anvil cell)."], "structure": {"cell": {"a": 5.531, "b": 3.336, "c": 6.076}, "sites": [["Fe", "4c", 0.0042, 0.25, 0.2044], ["As", "4c", 0.2065, 0.25, 0.5744]], "relaxed_in": "r²SCAN", "starting_structure": "a measured one from the Crystallography Open Database"}, "ground_state": {"method": "r²SCAN", "program": "dft", "energy_above_hull_meV_per_atom": 0, "magnetic_order": "antiferromagnetic"}, "notes_on_the_results": {"notes": ["With 2% less and more volume (steps of 0.02 in ln V), and the shape and atoms relaxed, in the same magnetic order, the pressure changes by +1.97 and −1.75 GPa, which is a bulk modulus of 92.8 GPa. Each 1% of volume changes a by 0.24%, b by 0.44% and c by 0.32%.", "The integral of the spin density's size, which is 1.15 μB per atom, changes by −4.38% when squeezed and by +4.28% when stretched, so d ln m/d ln V is 2.16."]}, "run_times": {"this_property": ["r²SCAN relaxation in a fixed cell, 6 runs (8 atoms, 792 k-points, spin-polarised): from 35 s (1 step) to 81 s (4 steps) on 16 vCPUs (AMD EPYC), summing to 5.9 min."]}}